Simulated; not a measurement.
{"material": "amorphous SiO₂/largely crystalline HfO₂ with an oxide layer of 50% W and 50% Yb, at 10.9×10¹⁴ cations/cm²", "family": "thinner and thicker dipole layers between amorphous silica and largely crystalline hafnia", "design": {"dopant": "Yb", "codopant": "W", "share": 50, "cations": 12}, "added_cations_1e14_per_cm2": {"W": 5.44, "Yb": 5.44}, "method": "Learned potentials made this structure. NEP89 quenched the two films, and PET-MAD relaxed them, and then, with every mass set to 25 u, melted the middle of the stack at 5000 K, held it at 3200 K for 4.5 ps, cooled it to 1400 K in 9 ps and then to 100 K, and relaxed it. r²SCAN in VASP at 420 eV (PAW, Γ point, dipole correction) then relaxed it for up to 12 steps, towards 0.12 eV/Å. Atoms tagged 0 stayed where the potentials put them, and those tagged 2 moved as one body. A threshold shift is the vacuum step of a blank, which is the same stack with a layer of HfO₂, less this stack's. The learned potential is poor for open 4f shells, so it melted Lu in place of Yb, and only the DFT relaxation tells the two apart. There Yb is trivalent, with its 4f electrons held in the core, so their levels are left out of the gap. Our DFT code has no PAW file of Eu, Gd or Yb with 4f in the core, so VASP calculated these cells. The undoped ones are our DFT code's. The blank's layer has as many cations as this one. What HSE06 adds to the blank is taken from a blank with eight. No cell was tested for whether bonds still join the silica to the hafnia.", "check_against_measurements": "At this dose the method failed its check. With La, Al and Y, mean shifts from the blank were 0.37 V off, where predicting no shift gives 0.29, though the three came out in the measured order. From the stack with no layer, which wasn't the check's zero, they were 0.20 V off. The measured values were interpolated or scaled from other doses, and the other elements and quantities are unchecked at this one. No measured shift was compared for W. No measured shift was compared for Yb.", "limits": "There is no silicon channel, gate metal or fixed charge, and the layer was put at the interface by hand. The potentials have no explicit long-range electrostatics. PET-MAD's energies favour large dipoles more than r²SCAN's do, so it probably exaggerates differences between layers. The slab's free faces can set its gap. The melt's height is fixed by an assumed volume for each oxide, which the added thickness mostly repeats.", "note": "This is one small glass. Its step scatters from glass to glass by 0.6 to 1.2 V, depending on the layer, so only the mean of many is a prediction. A state's shares are of its weight inside VASP's PAW spheres, and another division would give other shares.", "zero_of_the_shifts": "The blank only adds HfO₂ to HfO₂, which should shift nothing, yet its vacuum step lies 0.41 ± 0.05 V from that of the stack with no layer, for an unknown cause. So the zero of these shifts is unsure by about that much, and those from the blank were mostly more negative than the measured ones. This layer's mean shift is negative from the blank and positive from the stack with no layer, so the calculation doesn't show which way it moves a threshold.", "threshold_shift_of_all_cells_V": {"mean": -0.281, "standard_error": 0.092, "cells": 128, "mean_from_the_stack_with_no_layer": 0.129}, "r2SCAN": {"vacuum_step_hafnia_less_silica_eV": -1.556, "slab_gap_eV": 3.019, "highest_filled_state_shares": {"Si": 0.0, "O": 0.92, "Hf": 0.08, "W": 0.0, "Yb": 0.0}, "lowest_empty_state_shares": {"Si": 0.0, "O": 0.22, "Hf": 0.0, "W": 0.76, "Yb": 0.02}, "threshold_shift_V": 0.914, "largest_force_left_eV_per_angstrom": 0.164, "dopants": {"W": {"effective_coordination_number": 4.0, "oxygen_bond_angstrom": 1.815, "share_of_its_oxygens_on_Si": 0.04, "share_of_its_oxygens_on_Hf": 0.33}, "Yb": {"effective_coordination_number": 6.03, "oxygen_bond_angstrom": 2.243, "share_of_its_oxygens_on_Si": 0.3, "share_of_its_oxygens_on_Hf": 0.3}}, "Si_O_Si_bridges": 45, "oxygens_on_one_Si": 7, "O_O_bonds": 0}, "structure_from_the_learned_potentials": {"cell_angstrom": [10.5, 10.5, 32.0], "elements": "Si Si O O Si O Si O Si Si O O O O O O Si O O Si O O Si O O O O O Si O O O O Si O O Si Si O O Si O Si Si O O Si Si O O O O O O Si O O O O O O O Si O O Si O Si Si O O Si O O O O O O Hf O Hf O O O Hf O O O O O O O Hf O O Hf O O O Hf O Hf Hf Hf Hf O Hf O Hf Hf O Hf O O O O O Hf O O Hf Hf O O Hf Hf O O O O O O O O O Hf Hf O O O Hf O Hf Hf O O O W O Yb O W Yb Yb W W O O O O O O O O O W O O Yb Yb O W O O O O O O Yb O O O O", "tags": "010100001110000111011110010011111110011000011100010101100011100111101110222111122111211111221222111121221221211221212112212121111211122211211112111111111111111111111111111111111111111", "positions_angstrom": [[4.026, 0.804, 6.198], [7.779, 1.872, 14.647], [7.85, 9.579, 5.352], [7.891, 6.467, 9.938], [6.425, 9.243, 6.109], [7.815, 1.216, 8.565], [9.622, 6.257, 6.027], [5.628, 2.714, 8.845], [5.017, 7.031, 11.482], [5.542, 1.364, 12.359], [9.341, 6.901, 16.113], [0.784, 2.546, 5.507], [5.471, 4.987, 5.558], [0.204, 5.222, 5.326], [9.85, 6.064, 7.645], [5.512, 7.528, 9.958], [6.953, 2.167, 9.599], [1.914, 9.751, 9.407], [6.724, 6.075, 7.619], [6.455, 6.383, 9.195], [10.198, 4.393, 9.628], [3.449, 4.004, 10.172], [9.201, 3.907, 10.751], [9.876, 7.841, 5.68], [8.093, 5.905, 5.517], [4.702, 8.048, 12.702], [2.8, 4.302, 5.446], [1.184, 4.244, 7.519], [7.87, 6.411, 11.586], [9.187, 2.068, 13.779], [1.641, 5.941, 9.498], [2.299, 1.869, 9.428], [8.066, 0.831, 15.831], [4.69, 3.993, 9.107], [5.682, 5.072, 9.72], [3.598, 0.368, 7.731], [8.024, 10.09, 8.475], [2.501, 5.274, 10.737], [6.32, 6.2, 12.035], [4.524, 2.376, 6.042], [1.084, 0.961, 5.81], [5.212, 10.276, 5.725], [9.383, 9.387, 5.921], [9.055, 9.173, 11.344], [8.84, 5.083, 11.854], [4.151, 2.217, 12.619], [1.238, 4.073, 5.907], [2.177, 0.593, 8.52], [4.113, 4.438, 7.698], [6.445, 1.632, 11.035], [6.049, 7.687, 5.711], [3.574, 6.308, 11.314], [2.629, 0.649, 5.329], [8.225, 9.527, 9.978], [10.176, 1.302, 12.506], [6.734, 9.429, 7.711], [9.28, 9.691, 7.527], [1.032, 0.646, 7.398], [7.909, 3.399, 9.975], [9.975, 2.741, 11.598], [0.306, 5.982, 13.917], [10.432, 10.447, 5.228], [4.257, 4.004, 6.141], [0.836, 0.638, 11.371], [1.674, 4.444, 11.87], [1.35, 9.652, 10.904], [0.057, 8.695, 10.944], [0.467, 5.274, 8.539], [3.875, 9.436, 12.777], [8.383, 7.876, 12.076], [2.531, 9.207, 11.895], [6.55, 6.152, 6.024], [5.444, 9.84, 25.96], [7.909, 8.421, 24.617], [2.894, 9.964, 26.073], [0.12, 8.282, 24.011], [0.595, 4.905, 17.806], [8.128, 10.17, 22.55], [1.98, 3.039, 20.761], [10.417, 9.992, 26.116], [9.745, 1.417, 25.763], [6.77, 5.19, 16.827], [7.744, 6.668, 22.675], [5.542, 10.006, 22.508], [9.512, 4.755, 25.63], [4.517, 3.567, 15.427], [10.336, 6.658, 21.65], [5.86, 4.467, 21.066], [0.927, 3.255, 22.572], [0.051, 5.12, 23.95], [3.005, 6.621, 26.001], [7.933, 4.569, 24.446], [4.297, 1.186, 22.296], [0.509, 3.08, 25.91], [8.378, 6.447, 26.091], [6.665, 10.025, 24.39], [6.148, 0.206, 18.83], [5.923, 7.05, 19.012], [5.314, 5.064, 23.947], [3.86, 8.282, 22.156], [5.473, 1.365, 24.154], [6.707, 10.156, 20.75], [4.148, 8.304, 25.511], [1.838, 3.076, 24.384], [6.874, 6.381, 20.761], [2.661, 8.33, 24.097], [1.55, 10.027, 24.467], [10.296, 7.371, 18.921], [4.2, 1.117, 25.764], [1.884, 10.169, 20.394], [8.291, 4.95, 20.542], [9.57, 8.096, 25.668], [0.318, 6.507, 25.972], [5.261, 8.117, 23.89], [2.739, 4.869, 24.156], [7.791, 8.327, 20.667], [5.726, 1.808, 26.772], [4.129, 5.023, 22.152], [3.49, 3.029, 22.437], [8.596, 3.027, 26.472], [6.874, 6.396, 24.573], [9.841, 4.648, 21.963], [7.984, 0.937, 25.042], [0.084, 1.046, 23.984], [4.268, 5.004, 25.665], [7.257, 3.112, 20.51], [0.443, 10.073, 18.873], [2.804, 10.183, 22.355], [2.725, 6.534, 22.467], [3.424, 3.081, 25.834], [0.463, 4.371, 20.389], [3.014, 4.761, 20.481], [9.806, 2.218, 17.623], [5.497, 6.833, 25.947], [2.678, 1.212, 24.242], [1.632, 6.531, 24.403], [9.582, 1.0, 21.816], [3.305, 1.301, 20.408], [5.956, 4.36, 26.452], [4.638, 3.516, 18.13], [7.727, 1.09, 17.808], [2.324, 8.254, 20.713], [9.191, 8.222, 22.182], [6.786, 2.874, 25.532], [6.526, 1.475, 13.652], [3.466, 10.104, 14.2], [7.799, 5.779, 14.168], [8.282, 5.369, 15.74], [8.442, 9.519, 17.875], [3.106, 1.943, 14.687], [5.865, 1.671, 16.785], [10.08, 8.842, 17.987], [1.502, 6.331, 20.079], [2.914, 9.368, 16.199], [0.438, 7.46, 14.897], [4.473, 8.12, 18.682], [3.121, 0.948, 16.489], [0.052, 8.728, 13.823], [2.201, 7.522, 15.136], [5.105, 6.772, 21.629], [8.696, 2.858, 22.036], [9.108, 0.044, 12.253], [5.928, 1.66, 21.191], [1.5, 3.201, 15.607], [7.256, 2.949, 18.519], [0.748, 3.247, 17.322], [9.665, 4.223, 15.645], [0.027, 9.615, 21.562], [4.174, 1.243, 18.333], [2.317, 2.402, 11.387], [4.769, 8.594, 16.982], [5.713, 3.502, 16.729], [1.135, 1.899, 13.329], [0.715, 1.39, 20.749], [1.947, 2.647, 18.536], [3.158, 6.962, 18.582], [4.869, 9.034, 20.367], [4.947, 10.402, 12.041], [0.205, 3.864, 13.752], [3.128, 9.746, 18.594], [7.343, 3.314, 15.358], [0.616, 8.88, 16.482], [8.31, 0.976, 20.162]]}, "structure_after_r2SCAN": {"cell_angstrom": [10.5, 10.5, 32.0], "elements": "Si Si O O Si O Si O Si Si O O O O O O Si O O Si O O Si O O O O O Si O O O O Si O O Si Si O O Si O Si Si O O Si Si O O O O O O Si O O O O O O O Si O O Si O Si Si O O Si O O O O O O Hf O Hf O O O Hf O O O O O O O Hf O O Hf O O O Hf O Hf Hf Hf Hf O Hf O Hf Hf O Hf O O O O O Hf O O Hf Hf O O Hf Hf O O O O O O O O O Hf Hf O O O Hf O Hf Hf O O O W O Yb O W Yb Yb W W O O O O O O O O O W O O Yb Yb O W O O O O O O Yb O O O O", "tags": "010100001110000111011110010011111110011000011100010101100011100111101110222111122111211111221222111121221221211221212112212121111211122211211112111111111111111111111111111111111111111", "positions_angstrom": [[4.026, 0.804, 6.198], [7.807, 1.898, 14.591], [7.85, 9.579, 5.352], [7.911, 6.426, 9.941], [6.425, 9.243, 6.109], [7.815, 1.216, 8.565], [9.622, 6.257, 6.027], [5.628, 2.714, 8.845], [5.041, 7.012, 11.489], [5.561, 1.333, 12.332], [9.345, 6.993, 16.067], [0.784, 2.546, 5.507], [5.471, 4.987, 5.558], [0.204, 5.222, 5.326], [9.85, 6.064, 7.645], [5.544, 7.529, 9.974], [6.952, 2.161, 9.59], [1.93, 9.741, 9.388], [6.724, 6.075, 7.619], [6.472, 6.376, 9.198], [10.191, 4.394, 9.614], [3.45, 3.997, 10.171], [9.205, 3.883, 10.728], [9.876, 7.841, 5.68], [8.093, 5.905, 5.517], [4.725, 8.017, 12.723], [2.8, 4.302, 5.446], [1.184, 4.244, 7.519], [7.894, 6.381, 11.594], [9.207, 2.105, 13.717], [1.644, 5.937, 9.5], [2.274, 1.879, 9.414], [8.11, 0.862, 15.778], [4.693, 3.993, 9.104], [5.68, 5.072, 9.718], [3.598, 0.368, 7.731], [8.024, 10.09, 8.475], [2.512, 5.274, 10.735], [6.338, 6.164, 12.028], [4.524, 2.376, 6.042], [1.084, 0.961, 5.81], [5.212, 10.276, 5.725], [9.383, 9.387, 5.921], [9.07, 9.159, 11.324], [8.858, 5.037, 11.859], [4.166, 2.184, 12.58], [1.238, 4.073, 5.907], [2.177, 0.593, 8.52], [4.113, 4.438, 7.698], [6.448, 1.602, 11.008], [6.049, 7.687, 5.711], [3.593, 6.299, 11.304], [2.629, 0.649, 5.329], [8.227, 9.511, 9.969], [10.206, 1.299, 12.469], [6.734, 9.429, 7.711], [9.28, 9.691, 7.527], [1.032, 0.646, 7.398], [7.898, 3.394, 9.976], [10.009, 2.704, 11.519], [0.272, 6.034, 13.829], [10.432, 10.447, 5.228], [4.257, 4.004, 6.141], [0.883, 0.605, 11.376], [1.68, 4.443, 11.867], [1.374, 9.62, 10.885], [0.068, 8.678, 10.902], [0.467, 5.274, 8.539], [3.896, 9.408, 12.745], [8.409, 7.856, 12.058], [2.573, 9.15, 11.841], [6.55, 6.152, 6.024], [5.263, 9.815, 25.795], [7.729, 8.396, 24.452], [2.714, 9.939, 25.908], [-0.062, 8.24, 23.855], [0.699, 5.043, 17.745], [8.053, 10.128, 22.368], [1.877, 2.992, 20.622], [10.236, 9.966, 25.951], [9.565, 1.392, 25.598], [6.783, 5.219, 16.778], [7.619, 6.667, 22.537], [5.474, 9.998, 22.362], [9.332, 4.73, 25.466], [4.538, 3.585, 15.33], [10.242, 6.607, 21.5], [5.754, 4.435, 20.968], [0.804, 3.206, 22.403], [-0.109, 5.062, 23.796], [2.825, 6.596, 25.836], [7.753, 4.544, 24.282], [4.208, 1.16, 22.106], [0.328, 3.055, 25.745], [8.198, 6.422, 25.926], [6.485, 10.0, 24.225], [6.089, 0.185, 18.705], [5.758, 6.976, 18.922], [5.143, 5.039, 23.797], [3.71, 8.223, 22.002], [5.293, 1.34, 23.99], [6.627, 10.104, 20.607], [3.968, 8.278, 25.347], [1.658, 3.051, 24.219], [6.744, 6.348, 20.648], [2.481, 8.305, 23.932], [1.37, 10.002, 24.302], [10.098, 7.312, 18.812], [4.02, 1.092, 25.599], [1.804, 10.12, 20.23], [8.169, 4.932, 20.423], [9.39, 8.071, 25.503], [0.138, 6.482, 25.807], [5.079, 8.115, 23.738], [2.558, 4.844, 23.992], [7.692, 8.279, 20.508], [5.546, 1.782, 26.607], [3.995, 4.992, 21.993], [3.382, 2.988, 22.287], [8.416, 3.002, 26.307], [6.694, 6.37, 24.409], [9.738, 4.608, 21.789], [7.804, 0.912, 24.877], [-0.087, 1.021, 23.826], [4.088, 4.979, 25.501], [7.151, 3.097, 20.4], [0.326, 9.961, 18.759], [2.739, 10.14, 22.166], [2.628, 6.512, 22.354], [3.244, 3.056, 25.67], [0.339, 4.292, 20.22], [2.873, 4.733, 20.351], [9.794, 2.34, 17.536], [5.316, 6.808, 25.783], [2.498, 1.187, 24.078], [1.451, 6.506, 24.238], [9.494, 0.958, 21.636], [3.211, 1.28, 20.255], [5.776, 4.335, 26.287], [4.623, 3.516, 18.048], [7.677, 1.078, 17.727], [2.239, 8.186, 20.509], [9.103, 8.184, 21.999], [6.605, 2.849, 25.368], [6.554, 1.47, 13.614], [3.452, 10.127, 14.133], [7.814, 5.848, 14.12], [8.3, 5.424, 15.696], [8.344, 9.508, 17.728], [3.105, 1.964, 14.616], [5.861, 1.673, 16.685], [9.955, 8.758, 17.814], [1.351, 6.236, 19.789], [2.886, 9.376, 16.108], [0.462, 7.533, 14.782], [4.336, 8.084, 18.572], [3.144, 0.955, 16.384], [0.084, 8.815, 13.703], [2.237, 7.57, 14.973], [4.98, 6.737, 21.506], [8.607, 2.812, 21.868], [9.131, 0.045, 12.216], [5.838, 1.626, 21.023], [1.519, 3.25, 15.524], [7.21, 2.936, 18.418], [0.742, 3.354, 17.226], [9.715, 4.305, 15.592], [-0.034, 9.576, 21.442], [4.153, 1.243, 18.216], [2.326, 2.394, 11.36], [4.723, 8.569, 16.891], [5.728, 3.517, 16.652], [1.153, 1.932, 13.287], [0.639, 1.333, 20.583], [1.933, 2.666, 18.408], [2.999, 6.938, 18.346], [4.778, 9.019, 20.249], [4.988, 10.361, 12.021], [0.209, 3.911, 13.671], [3.044, 9.747, 18.46], [7.375, 3.348, 15.292], [0.63, 8.878, 16.379], [8.24, 0.928, 19.997]]}, "run_times": ["melt and quench of 2 cells with the learned potential PET-MAD, 64 runs (183 atoms): 2,363 to 5,221 s each on 4 vCPUs (AMD EPYC, Intel Xeon).", "r²SCAN relaxation in VASP, 128 runs (183 atoms): 1,918 to 6,652 s each on 16 vCPUs (AMD EPYC, Intel Xeon).", "HSE06 single point in VASP, 4 runs (183 atoms): 1,917 to 3,871 s each on 16 vCPUs (AMD EPYC)."]}